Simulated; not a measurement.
{"film": "organosilicate glass (SiCOH) with one methyl group to three Si", "gas": "CO₂", "method": "Plane-wave PAW DFT in VASP 6.6.1, at Γ, in fixed periodic cells with one neutral molecule or atom of the gas. The learned potential PET-MAD-S 1.6, with D3, proposed the sites and paths, and chose the optimiser's steps. Any structure here was then relaxed on r²SCAN+rVV10's own forces, with a cutoff of 400 eV and VASP's standard PAW datasets for most non-metals. Those settings also gave the vibrations, and leave multiple bonds such as N₂'s about 1% too long. Energies are single points at those structures, with more accurate datasets and a cutoff of 600 eV, in r²SCAN+rVV10, rev-vdW-DF2, PBE0-D3(BJ) and r²SCAN. The last lacks long-range dispersion, and any of them may prefer another site or path than the first's. Spin is assumed to be absent. Energies have no zero-point or thermal term, unless they say so.", "cells": "The film is modelled by 5 periodic cells, with no surface, which were chosen from 12 for a low energy and a wide gap. Each was built from chosen groups, with no dangling bond, by Wooten, Winer and Weaire's bond switching on our own rough springs, at a chosen 1.72 g/cm³, so its chemistry is assumed, and a deposited film has more defects. The learned potential PET-MAD-S 1.6 then relaxed each, with or without a brief anneal, and kept whichever of 60 or more local disturbances lowered it, and r²SCAN+rVV10 relaxed it to zero stress. This case tried 5 of them, with their atoms relaxed again in VASP.", "check_against_measurements": "This case has no verdict of its own. r²SCAN+rVV10's medians, with zero-point energy, were compared with measurements by marks that were set beforehand. For He, Ne, H₂, O₂, Ar and N₂ in plain, melt-quenched amorphous SiO₂ they're 0.07 eV from silica glass's heats of solution on average, and five bind too strongly. That passes the mark of 0.1 eV, but is 64% of their mean size, so it shows little more than that they're small. SiO₂ of ordinary density that was built by bond switching does the same.", "known_errors": "These are in r²SCAN+rVV10, with percentages of the values' mean size. A case's cells scatter by 0.12 eV (33%) on average, as a standard deviation, so a median of five is itself rough. In cells of 22 films, nearly all of light elements, eight k-points, relaxing at the final settings, or single points in a second code (our DFT code) each moved the value by at most 0.006 eV (under 2%) on average, as did eight copies of the cell with one molecule, in the learned potential. A harder search from another seed found a site more than 0.05 eV lower in 1 of 30 cells, by 0.38 eV (57% of that one).", "film_alone": {"atoms_in_a_cell": {"Si": 30, "C": 10, "O": 55, "H": 30}, "density_g_per_cm3": 1.81, "median_gap_at_Γ_eV": {"r²SCAN+rVV10": 6.2, "rev-vdW-DF2": 5.37, "PBE0-D3(BJ)": 8.0, "r²SCAN": 6.34}}, "definitions": "A cell's energy of solution is that of moving one molecule or atom from the vacuum to the lowest site found in that cell, and is negative where it binds. The gas has to stay whole, with no new covalent bond, though it may bind to a metal's ion, and H₂O, NH₃, HF and H₂ to any cation. The potential relaxed it from dozens of starts in each cell, and r²SCAN+rVV10 from the lowest few of those. A real film also has rare sites that cells so small lack, which could hold the first of a gas more tightly. The gas's vibrations are harmonic, with the film held. One whose force constant is negative or under 0.05 eV/Å² is listed as soft, and is raised to that wherever it's used. The film's strain energy is that of its atoms as they stand, with the gas taken away, minus the relaxed film's. Two of the film's atoms count as bonded up to 0.33 Å beyond their covalent radii's sum, but not a metal to a metal, Si or Ge, nor two cations that only share an edge. A bond is listed as broken or made only if their distance also changes by more than 0.5 Å.", "cells_with_a_value": 5, "free_gas_in_r²SCAN+rVV10": {"bonds_Å": [1.168, 1.168], "wavenumbers_per_cm": [650, 650, 1350, 2420]}, "median_energy_of_solution_eV": {"r²SCAN+rVV10": -0.42, "rev-vdW-DF2": -0.35, "PBE0-D3(BJ)": -0.36, "r²SCAN": -0.16}, "methods_with_dispersion_agree": {"on_the_sign": true, "spread_eV": 0.07, "as_a_percent_of_r²SCAN+rVV10's": 17}, "r²SCAN+rVV10's_median_with_the_gas's_zero-point_energy_eV": -0.41, "by_cell": {"cell 1": {"energy_above_the_free_gas_eV": {"r²SCAN+rVV10": -0.41, "rev-vdW-DF2": -0.36, "PBE0-D3(BJ)": -0.36, "r²SCAN": -0.17}, "r²SCAN+rVV10": {"zero-point_energy_above_the_free_gas's_eV": 0.02, "gas's_wavenumbers_per_cm": [30, 50, 70, 80, 100, 630, 640, 1350, 2410], "gas's_bonds_Å": [1.168, 1.169], "nearest_contacts_Å": "O···H 2.72, O···H 2.77, O···H 2.94, C···O 2.98, C···O 3.11, O···O 3.13", "gas's_Bader_charge": -0.02, "from_its_centre_to_the_untouched_film's_nearest_atom_Å": 3.0, "film's_largest_move_Å": "H 0.21", "film's_strain_energy_eV": 0.02, "film's_bonds_changed": "none", "gas's_atoms_from_its_centre_Å": "C 0.00 0.00 0.00; O -0.34 -0.34 1.07; O 0.34 0.35 -1.06", "film's_atoms_within_4_Å_of_that_centre": "O -0.01 -2.69 -1.31; O -2.15 2.24 -0.13; H 1.92 -1.84 1.66; H 2.79 1.62 0.48; O -3.21 -0.07 -0.72; H 2.15 2.65 -0.80; Si -2.99 1.44 -1.24; O -2.52 -2.56 -0.39; H -0.45 2.71 2.43; H 1.57 -0.75 -3.23; O -2.14 1.49 -2.61; C 2.73 2.65 0.12; H 1.15 -3.40 1.36; H -1.93 1.82 2.78; C 2.12 -2.90 1.53; Si -1.46 -3.40 -1.29; Si 1.31 -2.97 -2.27"}}, "cell 2": {"energy_above_the_free_gas_eV": {"r²SCAN+rVV10": -0.41, "rev-vdW-DF2": -0.32, "PBE0-D3(BJ)": -0.33, "r²SCAN": -0.14}, "r²SCAN+rVV10": {"zero-point_energy_above_the_free_gas's_eV": 0.02, "gas's_wavenumbers_per_cm": [40, 70, 80, 100, 120, 630, 640, 1350, 2410], "gas's_bonds_Å": [1.168, 1.17], "nearest_contacts_Å": "C···H 2.62, O···H 2.73, O···H 2.88, C···O 2.88, O···O 2.94, O···H 3.06", "gas's_Bader_charge": -0.02, "from_its_centre_to_the_untouched_film's_nearest_atom_Å": 2.47, "film's_largest_move_Å": "H 0.17", "film's_strain_energy_eV": 0.02, "film's_bonds_changed": "none", "gas's_atoms_from_its_centre_Å": "C 0.01 0.01 0.01; O -0.10 0.95 -0.67; O 0.09 -0.96 0.67", "film's_atoms_within_4_Å_of_that_centre": "H -2.14 -0.87 -1.21; O 0.49 1.73 2.26; H -0.47 -0.84 -2.90; H 0.77 -1.98 -2.34; H 2.54 -2.11 0.33; O -2.92 1.53 0.36; C -3.09 -0.51 -1.60; H -2.82 -1.72 1.21; C 0.39 -1.44 -3.21; O 2.47 0.07 2.55; O 2.30 0.56 -2.74; O 2.24 2.68 -1.09; H 3.59 -0.79 -0.22; Si -0.78 2.68 2.55; Si -3.39 1.24 -1.16; C 3.50 -1.61 0.50; Si 1.76 1.35 3.22; O -2.09 1.74 2.81; H -2.20 -1.60 2.86"}}, "cell 3": {"energy_above_the_free_gas_eV": {"r²SCAN+rVV10": -0.42, "rev-vdW-DF2": -0.41, "PBE0-D3(BJ)": -0.41, "r²SCAN": -0.2}, "r²SCAN+rVV10": {"zero-point_energy_above_the_free_gas's_eV": 0.01, "gas's_wavenumbers_per_cm": ["soft", 40, 50, 60, 80, 640, 640, 1350, 2410], "gas's_bonds_Å": [1.169, 1.169], "nearest_contacts_Å": "O···H 2.82, O···H 2.93, O···H 2.96, C···O 3.03, O···H 3.09, C···O 3.21", "gas's_Bader_charge": -0.02, "from_its_centre_to_the_untouched_film's_nearest_atom_Å": 3.04, "film's_largest_move_Å": "H 0.13", "film's_strain_energy_eV": 0.01, "film's_bonds_changed": "none", "gas's_atoms_from_its_centre_Å": "C 0.00 0.00 0.00; O 0.17 -0.44 1.07; O -0.18 0.44 -1.07", "film's_atoms_within_4_Å_of_that_centre": "O 1.63 -2.10 -1.46; O 3.13 -0.01 -0.77; O -2.44 -2.33 -0.09; O -0.86 -2.93 -2.07; Si 3.00 -1.29 -1.77; H -0.75 0.16 3.67; Si 0.66 -2.78 -2.61; O -3.42 -0.66 -1.85; Si -1.64 -3.54 -0.81; H -0.81 2.71 -2.82; H 2.08 -1.67 2.97; Si -3.71 -1.42 -0.46"}}, "cell 4": {"energy_above_the_free_gas_eV": {"r²SCAN+rVV10": -0.43, "rev-vdW-DF2": -0.35, "PBE0-D3(BJ)": -0.38, "r²SCAN": -0.16}, "r²SCAN+rVV10": {"zero-point_energy_above_the_free_gas's_eV": 0.02, "gas's_wavenumbers_per_cm": ["soft", 40, 60, 80, 130, 630, 650, 1350, 2410], "gas's_bonds_Å": [1.168, 1.17], "nearest_contacts_Å": "O···H 2.83, C···O 2.87, C···H 2.92, O···O 2.98, O···H 2.99, O···O 3.08", "gas's_Bader_charge": -0.02, "from_its_centre_to_the_untouched_film's_nearest_atom_Å": 2.87, "film's_largest_move_Å": "O 0.19", "film's_strain_energy_eV": 0.02, "film's_bonds_changed": "none", "gas's_atoms_from_its_centre_Å": "C 0.00 0.00 -0.01; O 0.15 1.14 -0.21; O -0.15 -1.14 0.22", "film's_atoms_within_4_Å_of_that_centre": "O 0.59 -0.40 -2.79; H -1.17 0.99 2.48; H 2.15 -1.96 -1.22; O 3.14 0.21 0.87; O 1.74 1.92 2.31; O -2.56 -0.12 -2.34; O -0.56 1.92 -3.00; H 2.50 1.84 -1.92; H 2.95 -0.65 -2.11; Si 0.74 1.09 -3.46; C 3.12 -1.49 -1.44; Si 3.04 1.74 1.35; H -2.79 1.56 2.04; C -2.04 1.56 2.84; Si 0.17 -1.74 -3.60"}}, "cell 5": {"energy_above_the_free_gas_eV": {"r²SCAN+rVV10": -0.46, "rev-vdW-DF2": -0.34, "PBE0-D3(BJ)": -0.36, "r²SCAN": -0.16}, "r²SCAN+rVV10": {"zero-point_energy_above_the_free_gas's_eV": 0.03, "gas's_wavenumbers_per_cm": [60, 80, 90, 120, 150, 630, 630, 1350, 2410], "gas's_bonds_Å": [1.167, 1.169], "nearest_contacts_Å": "O···H 2.48, O···H 2.69, O···H 2.70, O···H 2.90, O···O 2.91, O···H 2.93", "gas's_Bader_charge": -0.03, "from_its_centre_to_the_untouched_film's_nearest_atom_Å": 2.32, "film's_largest_move_Å": "H 0.40", "film's_strain_energy_eV": 0.04, "film's_bonds_changed": "none", "gas's_atoms_from_its_centre_Å": "C 0.00 0.01 0.00; O -0.91 0.62 0.39; O 0.91 -0.62 -0.39", "film's_atoms_within_4_Å_of_that_centre": "H -2.11 -1.70 -0.24; O -0.42 0.94 -2.77; O -0.36 -1.50 2.54; O 1.14 1.78 2.10; O 2.15 2.30 -0.18; H -1.00 -3.06 0.07; C -1.93 -2.57 0.40; H -1.50 2.86 -0.49; O -2.80 0.32 -1.85; H 3.18 -0.27 1.37; Si -1.82 -2.15 2.17; Si 2.56 2.09 1.37; H 0.52 -2.93 -2.16; O 2.13 1.57 -2.71; Si -1.97 0.65 -3.17; H -3.53 1.11 0.82; Si 0.97 0.93 -3.60; Si 0.14 2.03 3.32"}}}, "run_times": ["r²SCAN+rVV10 relaxation and vibrations of the free gas, in VASP (3 atoms): 608 s on 16 vCPUs (Intel Xeon).", "single points in r²SCAN+rVV10, then rev-vdW-DF2, then r²SCAN, then PBE0-D3(BJ), in VASP, 16 runs (3 to 128 atoms): 222 to 1,964 s each on 16 vCPUs (AMD EPYC, Intel Xeon).", "r²SCAN+rVV10 relaxation of the film alone, in VASP, 10 runs (125 atoms): 247 to 4,592 s each on 16 vCPUs (AMD EPYC, Intel Xeon).", "the search for sites and paths with the learned potential PET-MAD-S 1.6, 5 runs (128 atoms): 6,172 to 10,279 s each on 16 vCPUs (AMD EPYC).", "r²SCAN+rVV10 relaxation of the gas at a site, in VASP, 20 runs (128 atoms): 131 to 2,342 s each on 16 vCPUs (AMD EPYC, Intel Xeon).", "r²SCAN+rVV10 search for the saddle at a top, in VASP, 58 runs (128 atoms): 406 to 3,187 s each on 16 vCPUs (AMD EPYC, Intel Xeon).", "r²SCAN+rVV10 relaxations from both sides of the highest top, in VASP, 5 runs (128 atoms): 1,439 to 1,705 s each on 16 vCPUs (AMD EPYC, Intel Xeon).", "single points in r²SCAN+rVV10, in VASP, 10 runs (125 atoms): 209 to 403 s each on 16 vCPUs (AMD EPYC, Intel Xeon).", "r²SCAN+rVV10 vibrations of the gas in the held film, in VASP, 10 runs (128 atoms): 842 to 1,778 s each on 16 vCPUs (AMD EPYC, Intel Xeon)."]}